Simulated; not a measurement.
{"property": "binding of a point defect to a dislocation", "host": "Ge", "host_structure": "diamond-cubic", "dislocation": "perfect screw dislocation", "burgers_vector": "1/2⟨110⟩, 4.02 Å long", "line": "⟨110⟩", "form": "glide set, reconstructed with a double period, which in r²SCAN lies 0.06 eV/Å above the lowest form found", "defect": "As in place of Ge", "series": ["Substitutes for Ge, and its vacancy, at the perfect screw dislocation (glide set) in Ge, by defect", "As in place of Ge at the dislocations of Ge, by dislocation", "Substitutional As at the perfect screw dislocation (glide set) in diamond-cubic elements, by host"], "definition": "The defect's energy in the perfect crystal less that at its best place found at the core, each over the same cell without it, so that a positive value means attraction. The defect is defined by the atoms added and removed, and may take any shape. The main value has the Fermi level 48% of the way up each method's own gap, which is about as near to the middle as the clean cores stay neutral in HSE06, and on each side the charge that HSE06 makes stable there, among those found. The cores' own bands keep their filling.", "cell": "A periodic cell of 576 atoms, 16.1 Å long along the line, has two straight dislocations of opposite sign. Each lies 20 Å from the nearest other, and the cell was strained to cancel its mean stress, except along the line. They were begun undissociated, and the cell is too small for widely split partials. One dislocation takes the defect.", "method": "Plane-wave PAW DFT in our DFT code, at 0 K, with no vibrations or spin–orbit coupling. Every run has a cutoff of 330 eV (the middle of its fade, and below the program's default for many elements), with our DFT code's larger frozen core for Ge, and Gaussian smearing of 0.01 eV. r²SCAN relaxed the structures, at its own lattice. The values in HSE06 and a dielectric-dependent r²SCAN hybrid (5.6% exact exchange, which is 1/ε∞ in r²SCAN) are single points on those. Each supercell's energy follows our DFT code's search for lower electronic states, magnetic ones included. The reference is a perfect supercell of 576 atoms with the same length along the line. Forces are under 0.02 eV/Å, at the k-point (¼, ¼, ¼). Charged cells have Kumagai and Oba's correction, with r²SCAN's static permittivity (a mean of 17.7), and the two cells are aligned by the potential at the atoms farthest from the cores. A charge counts only where our own test finds its carriers bound to the defect, and not spread through the cell or along a core. A carrier that only a hybrid's own relaxation would trap is missed.", "search": "At the core the learned potential PET-MAD made 63 relaxations, from unlike sites and from random leaps. At each charge of the main search another learned potential relaxed 42 starts. DFT relaxed 19 structures: the lowest of those and some sites picked for their strain or bonding, and at other charges its own lowest and some with a bond opened. The perfect crystal was searched likewise, with 3 in DFT.", "known_errors": "This kind of calculation missed its small check against measurements. In Si, r²SCAN binds neutral O 44% and neutral B 90% more strongly than measured, and neutral Au 53% more weakly, though measurements average over sites. A weaker check of sites, mostly against images of nitride alloys, passed with 9 of 10: in eight cases in GaN, AlN and diamond (four from one experiment) r²SCAN puts the solute on the observed side of the core, as its size alone would, and in GaN it picks the dislocation that gathers more Al, but not the one that gathers more Mg. Binding energies in other hosts, and the charge levels, are unchecked. In 15 repeats, a cell with 1.8 times the atoms changed r²SCAN's binding by 0.025 eV (3%) on average, and by up to 0.08 eV (20%) for a charged dopant in GaAs. In 5, a longer line changed it by 0.016 eV (1%) on average. In 29 random cases, two searches from different seeds, one twice as wide and neither with exchanges of atoms, gave main values within 0.05 eV in 25. For a vacancy and an interstitial in SiC they differed by 0.6 and 0.7 eV (19 and 66%). In 6 cases the energy at some charge differed by over 0.1 eV, so the other charges and the levels are less sure. On 67 bindings in 14 semiconductors, r²SCAN in VASP differed by 0.024 eV (2%) on average, and at most by 0.18 eV (43%), for Cu in InP. That leaves out five in which VASP ended in another spin state, and those in which it gave no value. In 58 tests of r²SCAN, PBEsol and RPBE on small cells, these settings gave forces within 0.5% of those at 600 eV with the default cores.", "doubts": ["Some of these results are doubtful; see the notes after them."], "charge": {"at_the_core": 0, "in_the_perfect_crystal": 1}, "binding_energy_eV": {"r²SCAN": 0.23, "HSE06": 0.18, "dielectric-dependent r²SCAN hybrid": 0.23}, "agreement": "All find attraction. They span 0.05 eV, or 23% of their mean size.", "by_charge": {"+1": {"r²SCAN at the core": "4 Ge at 2.46–2.55 Å, 0.0 μB", "r²SCAN in the perfect crystal": "4 Ge at 2.50–2.51 Å, 0.0 μB", "binding_eV": {"r²SCAN": 0.14, "HSE06": 0.14}}, "0": {"r²SCAN at the core": "4 Ge at 2.44–2.90 Å, 1.0 μB", "r²SCAN in the perfect crystal": "leaves electrons in a band"}, "−1": {"r²SCAN at the core": "4 Ge at 2.44–2.80 Å, 0.0 μB, but not stable while the clean core is neutral, so the core itself may hold these carriers", "r²SCAN in the perfect crystal": "leaves electrons in a band"}, "−3": {"r²SCAN at the core": "leaves electrons in a band", "r²SCAN in the perfect crystal": "not calculated"}}, "charge_levels": {"about": "Transitions between the charges that count, in eV above the perfect crystal's valence edge, so with no shallow, hydrogen-like ones. HSE06 has only the charges that r²SCAN makes stable in or near its gap, at the core or in the crystal. The core's are given only within the window in which the clean core stays neutral, as judged by the clean array's bands and by opening a bond to trap two carriers.", "r²SCAN": {"crystal's_gap": 0.34, "in_the_perfect_crystal": "none found", "window": [0.05, 0.15], "at_the_core": "none found", "binding_eV_with_the_Fermi_level_at_the_window's_ends": [0.14, 0.22]}, "HSE06": {"crystal's_gap": 0.77, "in_the_perfect_crystal": "none found", "window": [0.17, 0.42], "at_the_core": {"+1/0": 0.33}, "binding_eV_with_the_Fermi_level_at_the_window's_ends": [0.14, 0.23]}}, "by_place": {"about": "r²SCAN's binding at each unlike place that it relaxed, with the charge +1 there and in the perfect crystal.", "columns": ["x from the core's middle (Å)", "y", "the clean site's volume (% over the crystal's)", "nearest atoms", "binding (eV)"], "rows": [[-4.3, 0.5, -3.3, "4 Ge at 2.46–2.55 Å", 0.14], [-0.7, 3.0, -0.1, "4 Ge at 2.46–2.59 Å", 0.14], [-0.8, 0.6, 5.3, "4 Ge at 2.46–2.80 Å", 0.13], [0.8, -0.6, 5.5, "4 Ge at 2.46–2.79 Å", 0.12], [1.3, 3.9, 2.8, "4 Ge at 2.43–2.62 Å", 0.11], [0.7, -2.9, 5.5, "4 Ge at 2.51–2.58 Å", 0.09], [2.9, 2.7, 2.8, "4 Ge at 2.43–2.71 Å", 0.08], [-9.8, -10.3, 0.3, "4 Ge at 2.50–2.51 Å", 0.01, "between the dislocations"]]}, "structures_in_r²SCAN": {"about": "Of the main states. Atoms are given in Å from the guest, with z along the line, and at the core y normal to {111}. The crystal's nearest neighbours are 2.46 Å apart. A Löwdin charge depends on its basis, and suits only a comparison of the two places.", "clean_core": {"period_ang": 8.03, "in_8.03_ang_of_line": {"rings_of_3_4_5_or_7_atoms": {"5": 4, "7": 8}, "atoms_without_their_four_usual_neighbours": {}}, "shortest_and_longest_bonds_ang": {"Ge–Ge": [2.4, 2.64]}, "least_and_greatest_bond_angle_deg": [92, 126]}, "at_the_core": {"ang_from_the_core's_middle": 1.0, "clean_site's_Voronoi_volume_percent_over_the_crystal's": 5.3, "clean_site's_neighbours": {"Ge": 4}, "electron's_potential_energy_at_the_clean_site_over_the_far_atoms'_eV": -0.0, "nearest_atoms": "4 Ge at 2.44–2.90 Å", "ang_off_its_site": 0.12, "host_atoms_that_moved_over_0.3_bonds": 0, "Lowdin_charge_e": 0.02, "moment_added_to_the_cell_muB": 1.0, "guest's_Hirshfeld_moment_muB": 0.07, "atoms": ["As 0.00 0.00 0.00", "Ge 1.56 -1.18 -1.46", "Ge -2.25 -0.96 -0.23", "Ge 0.03 2.31 -0.97", "Ge -0.11 -0.06 2.89", "Ge -1.16 3.22 1.04", "Ge 3.67 -0.27 -0.40", "Ge 0.03 2.37 2.98", "Ge -3.48 -0.14 1.72", "Ge -2.06 -3.40 0.34", "Ge 1.45 -3.59 -1.04", "Ge -3.30 -0.11 -2.36", "Ge 2.36 3.03 -1.58", "Ge 3.59 2.16 0.28", "Ge -3.45 2.32 1.36"]}, "in_the_perfect_crystal": {"nearest_atoms": "4 Ge at 2.50–2.51 Å", "ang_off_its_site": 0.0, "host_atoms_that_moved_over_0.3_bonds": 0, "Lowdin_charge_e": 0.08, "moment_added_to_the_cell_muB": 0.0, "charge_correction_eV": 0.04, "atoms": ["As 0.00 0.00 0.00", "Ge 0.00 2.50 0.00", "Ge -2.36 -0.84 0.00", "Ge 1.18 -0.84 -2.05", "Ge 1.18 -0.84 2.05", "Ge 1.15 -3.30 -2.00", "Ge 3.50 0.01 -2.00", "Ge 2.34 3.28 0.00", "Ge -2.31 -3.30 0.00", "Ge 3.50 0.01 2.00", "Ge 1.15 -3.30 2.00", "Ge -3.48 0.01 2.03", "Ge -1.17 3.28 2.03", "Ge -3.48 0.01 -2.03", "Ge -1.17 3.28 -2.03", "Ge -0.02 0.01 -4.03", "Ge -0.02 0.01 4.03"]}}, "notes_on_the_results": {"doubts": ["With the guest replaced by Ge again, the dislocation relaxed up to 0.40 eV below the clean cell in r²SCAN. In every method such a fall is taken off the binding of each state whose core has changed in that way, which the main one's hasn't. A state that is only about halfway there is unsure by the whole fall, and a level includes any difference between its two charges' falls.", "In r²SCAN the clean cell would itself take up charge at that Fermi level, so the neutral line isn't the true reference there.", "Our DFT code warned of gap_may_close in HSE06 and the dielectric-dependent r²SCAN hybrid."]}, "run_times": ["r²SCAN relaxation of the host alone in the dipole's cell, with a search for lower electronic states, in our DFT code (576 atoms): 391 s on 32 vCPUs (AMD EPYC).", "a search of a defect's sites and shapes, with the learned potential PET-MAD, 2 runs (576 atoms): 158 to 205 s each on 16 vCPUs (AMD EPYC, Intel Xeon).", "r²SCAN relaxation of the defect in the dipole's cell, with a search for lower electronic states, in our DFT code, 19 runs (576 atoms): 29 to 60 s each on one H100.", "relaxations with a learned potential, and not DFT, 7 runs (576 atoms): 3 to 8 s each on one shared H100.", "r²SCAN relaxation of the host after the guest has left, in the dipole's cell, with a search for lower electronic states, in our DFT code (576 atoms): 27 s on one H100.", "HSE06 single point of the defect in the dipole's cell, with a search for lower electronic states, in our DFT code, 3 runs (576 atoms): 56 to 60 s each on one H100.", "HSE06 single point of the host alone in the dipole's cell, with a search for lower electronic states, in our DFT code (576 atoms): 47 s on one H200.", "r²SCAN relaxation of carriers that the clean core traps, in the dipole's cell, with a search for lower electronic states, in our DFT code, 2 runs (576 atoms): 489 to 642 s each on 32 vCPUs (AMD EPYC).", "dielectric-dependent r²SCAN hybrid single point of the defect in the dipole's cell, with a search for lower electronic states, in our DFT code (576 atoms): 72 s on one H100.", "dielectric-dependent r²SCAN hybrid single point of the host alone in the dipole's cell, with a search for lower electronic states, in our DFT code (576 atoms): 63 s on one H100.", "r²SCAN relaxation of the host alone in the perfect supercell, with a search for lower electronic states, in our DFT code (576 atoms): 359 s on 32 vCPUs (AMD EPYC).", "r²SCAN relaxation of the defect in the perfect supercell, with a search for lower electronic states, in our DFT code, 3 runs (576 atoms): 615 to 1,296 s each on 32 vCPUs (AMD EPYC).", "HSE06 single point of the defect in the perfect supercell, with a search for lower electronic states, in our DFT code (576 atoms): 54 s on one H200.", "HSE06 single point of the host alone in the perfect supercell, with a search for lower electronic states, in our DFT code (576 atoms): 46 s on one H200.", "dielectric-dependent r²SCAN hybrid single point of the defect in the perfect supercell, with a search for lower electronic states, in our DFT code (576 atoms): 64 s on one H200.", "dielectric-dependent r²SCAN hybrid single point of the host alone in the perfect supercell, with a search for lower electronic states, in our DFT code (576 atoms): 62 s on one H200."]}